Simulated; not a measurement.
{"material": "amorphous Be₀.₇Y₀.₃O₁.₁₅ on monolayer MoS₂", "family": "amorphous insulators on monolayer channels", "design": {"channel": "MoS2", "host": "Be", "guest": "Y", "share": 0.3, "nitrogen": 0}, "what": "one periodic stack of amorphous Be₀.₇Y₀.₃O₁.₁₅ and monolayer MoS₂, with two interfaces", "formula": "Be46Mo12Y20H8O80S24", "method": "A stack is periodic, with one perfect trigonal prismatic sheet of 12 formula units between the two faces of a film of the insulator. The film was melted and quenched alone by the learned potential PET-MAD, with every mass set to 25 u, and four hydrogens on each face, which extra anions balance (two H₂O in an oxide). Restraints kept it within 21 Å, the anions apart, and each hydrogen on an anion near its face. That potential, with D3's dispersion, laid the sheet on the film and set the stack's height. Then r²SCAN+rVV10 relaxed its atoms for up to about eight steps at Γ, and r²SCAN at one other k-point lined up the sheet and the film's middle by the potentials at their atoms. The insulator's edges are medians over 6 cells of the glass alone, which PET-MAD quenched and r²SCAN relaxed. They are from PBE0 with 1/ε∞ of exact exchange, in one snapshot of PET-MAD's zero-point and 300 K vibrations. The sheet is cut from the 2H crystal, as r²SCAN+rVV10 relaxes that. Its edges are the free sheet's in HSE06, each moved as spin–orbit coupling moves r²SCAN's. The code is our DFT code, but for the crystal, the spin–orbit shifts and the glass's ε∞, which are VASP's.", "check_against_measurements": {"summary": "This method failed its check, against 20 barriers for holes by photoemission on MoS₂ and WS₂ of one or more layers. A change of insulator was 1.31 eV off (root mean square), where 0.5 was allowed and predicting no change gives 1.28. The values were 1.0 eV off, and the worst, one each of TiO₂ and ZnO, 2.5 eV. Three changes of channel on silica were 0.95 eV off, against 0.57. Six conduction edges by internal photoemission were from 0.4 eV too low to 1.4 eV too high. These figures are from before hydrogen was tethered to the anions in the melt. The channel's gap, which the barrier for electrons subtracts, is unchecked, as are the density, the permittivity and the bonds.", "properties": {}}, "caveats": ["The barriers rest on the dipoles of the film's faces, which the potential and the assumed amount of hydrogen set, and the standard errors leave that out. The potential feels no long-range field, and nothing keeps a film unpolarised. So a stack's barriers are for the film's middle, between faces whose own can differ by 2 eV. An insulator that is grown on a sheet may meet it quite differently, and its screening of the sheet's gap isn't included.", "A stack has a gap if r²SCAN gives it over 0.3 eV at its one k-point. The others are averaged in, and the mean is unsound if they are the majority.", "By our own rule, a cell is partly crystallised if its cations' strongest Bragg peak is over half a perfect crystal's. Glassy ones have 0.15 to 0.4 of it, and some lie between.", "The hybrid's gaps of these glasses can miss those of real films by about 2 eV either way. Silica's is 9.9 eV against a measured 8.9 (Afanas'ev and Stesmans, 2000).", "The quick quench leaves defects in some films, such as molecules of water, or silicon with under four anions."], "this_stack": {"electron_barrier_ev": 3.611, "hole_barrier_ev": 1.247, "r2scan_gap_at_one_k_point_ev": 1.705}, "mean_of_all_stacks": {"electron_barrier_ev": 3.649, "hole_barrier_ev": 1.206, "percent_with_a_gap": 100.0}, "partly_crystallised": false, "strongest_bragg_peak_of_the_cations": 0.177, "closest_pair_across_without_hydrogen": {"atoms": "S–O", "angstrom": 2.86}, "hydrogens_on_no_anion": 0, "oxygens_with_two_or_more_hydrogens": 1, "quench_ps": 15.6, "structure_from_learned_potential": {"lattice_angstrom": [[11.0, 0.0, 0.0], [-5.5, 9.526, 0.0], [0.0, 0.0, 23.323]], "sites_fractional": [["Mo", 0.1561, 0.639, 0.0689], ["S", 0.822, 0.308, 0.0019], ["S", 0.8231, 0.3077, 0.1351], ["Mo", 0.3244, 0.9743, 0.068], ["S", 0.9906, 0.6386, 0.0017], ["S", 0.9894, 0.6414, 0.1347], ["Mo", 0.1559, 0.1411, 0.0669], ["S", 0.8217, 0.8064, 0.0002], ["S", 0.8212, 0.8064, 0.1325], ["Mo", 0.3228, 0.4739, 0.0681], ["S", 0.9883, 0.1405, 0.0007], ["S", 0.9884, 0.1392, 0.1335], ["Mo", 0.4912, 0.8075, 0.0684], ["S", 0.157, 0.4744, 0.0014], ["S", 0.1564, 0.4732, 0.1353], ["Mo", 0.4899, 0.3079, 0.0676], ["S", 0.1579, 0.9739, 0.0002], ["S", 0.1564, 0.9746, 0.1335], ["Mo", 0.6553, 0.6395, 0.0671], ["S", 0.3236, 0.3089, 0.0008], ["S", 0.3224, 0.3066, 0.1342], ["Mo", 0.8219, 0.9736, 0.0669], ["S", 0.4889, 0.6403, 0.0014], ["S", 0.49, 0.6406, 0.1344], ["Mo", 0.6566, 0.1412, 0.0681], ["S", 0.3233, 0.8048, 0.0037], ["S", 0.3238, 0.8079, 0.1351], ["Mo", 0.8225, 0.4738, 0.0683], ["S", 0.4904, 0.1411, 0.0012], ["S", 0.4901, 0.1419, 0.1346], ["Mo", 0.9891, 0.8063, 0.0668], ["S", 0.6567, 0.4739, 0.0009], ["S", 0.6558, 0.4743, 0.1344], ["Mo", 0.9893, 0.3073, 0.0678], ["S", 0.6556, 0.9743, 0.0012], ["S", 0.6579, 0.9754, 0.1346], ["O", 0.703, 0.7919, 0.4581], ["Be", 0.5185, 0.3736, 0.5841], ["Y", 0.193, 0.9685, 0.8484], ["O", 0.7587, 0.0744, 0.6429], ["Be", 0.8013, 0.0308, 0.5883], ["Be", 0.0129, 0.7431, 0.761], ["Y", 0.8363, 0.1044, 0.7414], ["O", 0.4579, 0.2077, 0.6182], ["O", 0.802, 0.3803, 0.4298], ["Be", 0.248, 0.2373, 0.2784], ["Be", 0.665, 0.0786, 0.5223], ["O", 0.6006, 0.4693, 0.6407], ["Be", 0.2402, 0.2778, 0.8497], ["Y", 0.588, 0.6756, 0.6669], ["O", 0.9612, 0.5922, 0.7374], ["Be", 0.0426, 0.1156, 0.5145], ["Y", 0.0369, 0.3054, 0.3219], ["Be", 0.5598, 0.7475, 0.3252], ["O", 0.1537, 0.8097, 0.4928], ["O", 0.5786, 0.6247, 0.3602], ["Be", 0.4197, 0.5372, 0.5463], ["Y", 0.7631, 0.5573, 0.3558], ["O", 0.5849, 0.3103, 0.5324], ["O", 0.3003, 0.1826, 0.8279], ["Be", 0.0614, 0.6074, 0.2778], ["O", 0.6115, 0.0524, 0.7369], ["O", 0.9596, 0.1116, 0.5732], ["O", 0.1646, 0.8302, 0.78], ["Be", 0.9702, 0.0731, 0.86], ["Y", 0.3131, 0.5932, 0.8043], ["Be", 0.5904, 0.3228, 0.6606], ["Be", 0.6526, 0.2076, 0.7494], ["Y", 0.0171, 0.95, 0.6218], ["Y", 0.0752, 0.8413, 0.3132], ["O", 0.3974, 0.6898, 0.3209], ["O", 0.042, 0.7567, 0.6222], ["O", 0.3444, 0.4283, 0.8364], ["Be", 0.2149, 0.8516, 0.6294], ["O", 0.1176, 0.9739, 0.3982], ["Be", 0.2668, 0.6709, 0.2876], ["Be", 0.3327, 0.7597, 0.6666], ["O", 0.8973, 0.6601, 0.8701], ["O", 0.2821, 0.7552, 0.6002], ["O", 0.3618, 0.448, 0.4114], ["O", 0.9606, 0.913, 0.2486], ["O", 0.6426, 0.3235, 0.3398], ["O", 0.2325, 0.6532, 0.7176], ["O", 0.4394, 0.8338, 0.4455], ["Y", 0.8433, 0.5712, 0.6521], ["O", 0.9661, 0.0126, 0.7081], ["Be", 0.5481, 0.8857, 0.7372], ["Be", 0.6352, 0.7189, 0.7877], ["Be", 0.7344, 0.3463, 0.5585], ["Be", 0.2023, 0.9771, 0.5302], ["O", 0.1961, 0.757, 0.2684], ["Y", 0.8871, 0.4527, 0.8233], ["O", 0.6382, 0.7483, 0.2588], ["O", 0.9295, 0.0526, 0.4518], ["O", 0.4635, 0.749, 0.871], ["Be", 0.4675, 0.8898, 0.848], ["O", 0.9425, 0.0491, 0.3332], ["Be", 0.5186, 0.1822, 0.3561], ["Be", 0.3009, 0.1276, 0.6304], ["O", 0.1842, 0.7465, 0.3887], ["O", 0.3139, 0.5653, 0.5076], ["Y", 0.4599, 0.8004, 0.542], ["O", 0.5388, 0.0487, 0.3672], ["O", 0.0346, 0.2695, 0.6977], ["Be", 0.4715, 0.1485, 0.5476], ["Be", 0.2326, 0.1214, 0.3653], ["O", 0.8362, 0.0547, 0.8333], ["Be", 0.2847, 0.8222, 0.7468], ["O", 0.6701, 0.4432, 0.8347], ["Y", 0.3284, 0.9608, 0.4287], ["Be", 0.183, 0.4133, 0.5162], ["O", 0.9889, 0.9446, 0.8674], ["Y", 0.2943, 0.623, 0.4077], ["O", 0.9256, 0.6418, 0.4343], ["Be", 0.0834, 0.7173, 0.4372], ["O", 0.806, 0.2881, 0.7637], ["Y", 0.4456, 0.3258, 0.4669], ["Y", 0.9261, 0.8369, 0.4568], ["Y", 0.4816, 0.3731, 0.7864], ["Y", 0.9323, 0.2942, 0.6209], ["O", 0.8534, 0.7935, 0.3605], ["Be", 0.7306, 0.5905, 0.8561], ["O", 0.9045, 0.7896, 0.7709], ["Be", 0.813, 0.9077, 0.3489], ["Be", 0.6337, 0.6513, 0.4271], ["O", 0.8442, 0.5108, 0.5385], ["Be", 0.6852, 0.064, 0.3454], ["O", 0.1623, 0.2177, 0.3789], ["Be", 0.8744, 0.8107, 0.8357], ["O", 0.3885, 0.17, 0.3863], ["Y", 0.5424, 0.0549, 0.6505], ["O", 0.517, 0.6621, 0.5806], ["O", 0.6999, 0.9489, 0.5408], ["Be", 0.4362, 0.4852, 0.3537], ["O", 0.6918, 0.052, 0.453], ["O", 0.3428, 0.9065, 0.881], ["O", 0.8136, 0.213, 0.3486], ["O", 0.1981, 0.1559, 0.6588], ["O", 0.5605, 0.2638, 0.7237], ["O", 0.3152, 0.9, 0.6849], ["O", 0.1607, 0.2733, 0.4895], ["O", 0.7064, 0.7131, 0.8441], ["Be", 0.0321, 0.334, 0.8672], ["O", 0.3824, 0.3894, 0.2969], ["O", 0.7291, 0.3283, 0.6311], ["O", 0.0623, 0.9821, 0.5243], ["O", 0.1127, 0.2231, 0.2547], ["Y", 0.9072, 0.2684, 0.4637], ["O", 0.4961, 0.8214, 0.6719], ["O", 0.104, 0.4081, 0.4095], ["O", 0.209, 0.0867, 0.2975], ["O", 0.9322, 0.6101, 0.298], ["O", 0.4197, 0.8364, 0.7823], ["O", 0.8742, 0.2842, 0.8819], ["O", 0.4136, 0.3992, 0.5489], ["Be", 0.5713, 0.9469, 0.4134], ["O", 0.2363, 0.986, 0.5965], ["Be", 0.0873, 0.1668, 0.6927], ["O", 0.779, 0.2313, 0.5391], ["O", 0.3446, 0.0978, 0.5011], ["O", 0.6658, 0.9093, 0.3512], ["Be", 0.1984, 0.3329, 0.4245], ["Y", 0.0781, 0.6191, 0.5579], ["Be", 0.0252, 0.0765, 0.3929], ["Be", 0.7727, 0.1325, 0.8631], ["Be", 0.0761, 0.575, 0.7021], ["O", 0.5161, 0.5863, 0.7552], ["Be", 0.7529, 0.3038, 0.3729], ["Be", 0.8538, 0.8556, 0.7233], ["O", 0.0176, 0.5134, 0.6428], ["O", 0.5176, 0.0317, 0.5519], ["Be", 0.0398, 0.0654, 0.2777], ["O", 0.6907, 0.8483, 0.7453], ["O", 0.8143, 0.7668, 0.6622], ["O", 0.6076, 0.0481, 0.8654], ["O", 0.1007, 0.4808, 0.8382], ["Be", 0.8015, 0.5042, 0.4705], ["O", 0.1306, 0.5172, 0.2894], ["O", 0.0889, 0.2283, 0.8692], ["O", 0.659, 0.5269, 0.4454], ["Be", 0.751, 0.9495, 0.4752], ["O", 0.0518, 0.4103, 0.5375], ["H", 0.7392, 0.7973, 0.2507], ["H", 0.5899, 0.7306, 0.2222], ["H", 0.9884, 0.9108, 0.2097], ["H", 0.4261, 0.4459, 0.2635], ["H", 0.5397, 0.7451, 0.8892], ["H", 0.5671, 0.0917, 0.888], ["H", 0.3362, 0.868, 0.9187], ["H", 0.9273, 0.679, 0.9095]]}, "structure_after_r2scan": {"lattice_angstrom": [[11.0, 0.0, 0.0], [-5.5, 9.526, 0.0], [0.0, 0.0, 23.323]], "sites_fractional": [["Mo", 0.1301, 0.58, 0.0681], ["S", 0.7939, 0.2459, 0.0021], ["S", 0.7976, 0.2481, 0.1359], ["Mo", 0.2977, 0.914, 0.0681], ["S", 0.963, 0.5782, 0.0009], ["S", 0.964, 0.5816, 0.1349], ["Mo", 0.1297, 0.0811, 0.0667], ["S", 0.7963, 0.7469, 0.0001], ["S", 0.7969, 0.7465, 0.1335], ["Mo", 0.296, 0.4137, 0.0674], ["S", 0.9624, 0.0816, 0.9999], ["S", 0.963, 0.081, 0.1336], ["Mo", 0.4637, 0.7465, 0.0677], ["S", 0.1293, 0.414, 0.0004], ["S", 0.1299, 0.4137, 0.1349], ["Mo", 0.4633, 0.2476, 0.0681], ["S", 0.132, 0.9143, 0.9999], ["S", 0.1303, 0.9143, 0.1337], ["Mo", 0.6296, 0.5798, 0.0673], ["S", 0.2974, 0.248, 0.0002], ["S", 0.2956, 0.2469, 0.1344], ["Mo", 0.7971, 0.9141, 0.067], ["S", 0.4632, 0.5803, 0.0002], ["S", 0.463, 0.5793, 0.1347], ["Mo", 0.6299, 0.0808, 0.0693], ["S", 0.2969, 0.746, 0.0017], ["S", 0.2978, 0.7469, 0.1349], ["Mo", 0.7961, 0.4135, 0.0685], ["S", 0.4651, 0.0818, 0.0017], ["S", 0.4625, 0.0808, 0.1357], ["Mo", 0.9638, 0.747, 0.067], ["S", 0.6301, 0.4132, 0.0007], ["S", 0.6294, 0.4144, 0.1352], ["Mo", 0.9628, 0.2477, 0.0677], ["S", 0.6297, 0.9149, 0.001], ["S", 0.6307, 0.9126, 0.1349], ["O", 0.7069, 0.8077, 0.4567], ["Be", 0.5228, 0.3865, 0.5851], ["Y", 0.2003, 0.9799, 0.849], ["O", 0.7665, 0.0895, 0.6424], ["Be", 0.8087, 0.0459, 0.5874], ["Be", 0.0183, 0.7562, 0.7608], ["Y", 0.8429, 0.1185, 0.7409], ["O", 0.4646, 0.2213, 0.6185], ["O", 0.8057, 0.3978, 0.4277], ["Be", 0.2486, 0.247, 0.277], ["Be", 0.6703, 0.0926, 0.5216], ["O", 0.6063, 0.4826, 0.6413], ["Be", 0.2482, 0.2916, 0.8532], ["Y", 0.5941, 0.6883, 0.6672], ["O", 0.967, 0.6054, 0.737], ["Be", 0.0491, 0.1297, 0.5133], ["Y", 0.0408, 0.318, 0.3198], ["Be", 0.5651, 0.7607, 0.3249], ["O", 0.167, 0.8265, 0.4932], ["O", 0.5826, 0.6375, 0.359], ["Be", 0.4246, 0.5511, 0.547], ["Y", 0.7707, 0.5695, 0.3572], ["O", 0.5898, 0.3246, 0.5323], ["O", 0.3096, 0.1962, 0.8325], ["Be", 0.0678, 0.6217, 0.2774], ["O", 0.6174, 0.0657, 0.7372], ["O", 0.9668, 0.1263, 0.5723], ["O", 0.1707, 0.8431, 0.78], ["Be", 0.98, 0.091, 0.8619], ["Y", 0.321, 0.6061, 0.8051], ["Be", 0.596, 0.336, 0.6617], ["Be", 0.6572, 0.22, 0.7509], ["Y", 0.0237, 0.9637, 0.6216], ["Y", 0.0804, 0.8537, 0.3146], ["O", 0.4031, 0.7049, 0.3193], ["O", 0.0489, 0.7708, 0.6213], ["O", 0.351, 0.4415, 0.8381], ["Be", 0.2223, 0.8656, 0.629], ["O", 0.1219, 0.988, 0.3983], ["Be", 0.2728, 0.6852, 0.2857], ["Be", 0.34, 0.7735, 0.6667], ["O", 0.9095, 0.6784, 0.8706], ["O", 0.2894, 0.7684, 0.6003], ["O", 0.3669, 0.461, 0.4097], ["O", 0.9571, 0.9189, 0.2489], ["O", 0.6472, 0.3379, 0.3377], ["O", 0.2392, 0.6655, 0.7178], ["O", 0.4456, 0.8465, 0.444], ["Y", 0.8491, 0.584, 0.6505], ["O", 0.9738, 0.0266, 0.7082], ["Be", 0.5544, 0.8991, 0.7379], ["Be", 0.6457, 0.7328, 0.7876], ["Be", 0.7387, 0.3592, 0.5587], ["Be", 0.2093, 0.99, 0.5299], ["O", 0.201, 0.7711, 0.2674], ["Y", 0.8964, 0.4684, 0.8245], ["O", 0.652, 0.7683, 0.259], ["O", 0.9355, 0.067, 0.4515], ["O", 0.4692, 0.7606, 0.8747], ["Be", 0.4742, 0.9016, 0.85], ["O", 0.9445, 0.0598, 0.3331], ["Be", 0.5228, 0.1975, 0.3546], ["Be", 0.3078, 0.1415, 0.6305], ["O", 0.1907, 0.7641, 0.388], ["O", 0.3208, 0.579, 0.5066], ["Y", 0.4661, 0.8137, 0.5412], ["O", 0.5444, 0.0646, 0.3661], ["O", 0.041, 0.2845, 0.6969], ["Be", 0.477, 0.1626, 0.5473], ["Be", 0.2377, 0.1342, 0.3644], ["O", 0.8487, 0.0761, 0.8335], ["Be", 0.2905, 0.8341, 0.7471], ["O", 0.6796, 0.4606, 0.8365], ["Y", 0.3381, 0.9769, 0.4284], ["Be", 0.1892, 0.4264, 0.5142], ["O", 0.9979, 0.9612, 0.8682], ["Y", 0.2999, 0.6366, 0.4065], ["O", 0.9354, 0.6585, 0.4366], ["Be", 0.0934, 0.7361, 0.4381], ["O", 0.8097, 0.2987, 0.7677], ["Y", 0.4474, 0.3399, 0.4677], ["Y", 0.9294, 0.8502, 0.4578], ["Y", 0.4891, 0.387, 0.789], ["Y", 0.9407, 0.3089, 0.619], ["O", 0.857, 0.8055, 0.3612], ["Be", 0.7422, 0.6088, 0.8567], ["O", 0.9108, 0.8038, 0.7714], ["Be", 0.8154, 0.9198, 0.3501], ["Be", 0.6388, 0.6664, 0.4259], ["O", 0.8491, 0.524, 0.5395], ["Be", 0.6902, 0.0795, 0.345], ["O", 0.1668, 0.2309, 0.3764], ["Be", 0.883, 0.8289, 0.8358], ["O", 0.3935, 0.1853, 0.3856], ["Y", 0.5503, 0.0682, 0.6503], ["O", 0.523, 0.6763, 0.581], ["O", 0.7062, 0.9643, 0.5401], ["Be", 0.4405, 0.4969, 0.3518], ["O", 0.6969, 0.0665, 0.452], ["O", 0.3459, 0.9126, 0.8844], ["O", 0.8196, 0.2281, 0.3482], ["O", 0.2055, 0.1715, 0.6586], ["O", 0.5665, 0.2781, 0.7252], ["O", 0.322, 0.9128, 0.685], ["O", 0.17, 0.2869, 0.4878], ["O", 0.715, 0.7303, 0.8454], ["Be", 0.0406, 0.3499, 0.8704], ["O", 0.3802, 0.402, 0.2946], ["O", 0.734, 0.3399, 0.6315], ["O", 0.0684, 0.9947, 0.5238], ["O", 0.1116, 0.2293, 0.2525], ["Y", 0.9102, 0.2839, 0.4618], ["O", 0.5034, 0.8347, 0.6727], ["O", 0.1089, 0.4207, 0.4076], ["O", 0.2111, 0.0967, 0.2967], ["O", 0.9383, 0.6224, 0.2985], ["O", 0.4271, 0.8497, 0.7837], ["O", 0.8826, 0.3018, 0.885], ["O", 0.4174, 0.4123, 0.5503], ["Be", 0.5786, 0.958, 0.4119], ["O", 0.2434, 0.0005, 0.5964], ["Be", 0.0935, 0.1809, 0.6925], ["O", 0.7842, 0.2455, 0.5382], ["O", 0.3506, 0.1132, 0.5008], ["O", 0.6685, 0.9234, 0.3521], ["Be", 0.2034, 0.3458, 0.4223], ["Y", 0.0856, 0.634, 0.5577], ["Be", 0.031, 0.0895, 0.3924], ["Be", 0.7812, 0.1515, 0.8628], ["Be", 0.0822, 0.5878, 0.702], ["O", 0.5254, 0.5996, 0.7565], ["Be", 0.7567, 0.318, 0.3711], ["Be", 0.8603, 0.8697, 0.7232], ["O", 0.0247, 0.5273, 0.6422], ["O", 0.5228, 0.0453, 0.551], ["Be", 0.0388, 0.0736, 0.2771], ["O", 0.6993, 0.8622, 0.7457], ["O", 0.8209, 0.7804, 0.6621], ["O", 0.6143, 0.0624, 0.8664], ["O", 0.1099, 0.4956, 0.84], ["Be", 0.8077, 0.5208, 0.4715], ["O", 0.1373, 0.5307, 0.2871], ["O", 0.0984, 0.2446, 0.8749], ["O", 0.6655, 0.544, 0.446], ["Be", 0.7567, 0.9652, 0.4745], ["O", 0.0577, 0.4244, 0.5349], ["H", 0.7554, 0.8118, 0.2548], ["H", 0.6217, 0.7967, 0.225], ["H", 0.9846, 0.9131, 0.2102], ["H", 0.4145, 0.4615, 0.2611], ["H", 0.553, 0.7583, 0.8849], ["H", 0.573, 0.1071, 0.8882], ["H", 0.3203, 0.8453, 0.9151], ["H", 0.9364, 0.6997, 0.9102]]}, "definitions": "The barrier for holes is the channel's valence edge less the insulator's, and that for electrons is the insulator's conduction edge less the channel's. By our own rule, the glass's valence edge passes over one filled level for every 20 anions, which in oxides usually puts it 0.2 to 0.7 eV under the highest, and with nitrogen can put it further. Its conduction edge passes over up to as many empty levels that are spread over fewer than ten atoms.", "run_times": ["r²SCAN and HSE06 on the channel in our DFT code, 2 runs (3 to 12 atoms): 8 to 30 s each on 16 vCPUs (AMD EPYC, Intel Xeon).", "melt, quench and vibrations of the glass with PET-MAD, 6 runs (129 atoms): 2,192 to 3,341 s each on 4 vCPUs (AMD EPYC).", "r²SCAN relaxation of the glass in our DFT code, 6 runs (129 atoms): 73 to 225 s each on 16 vCPUs (AMD EPYC, Intel Xeon).", "levels of the glass in our DFT code, once with HSE06 and twice with dielectric-dependent PBE0, 6 runs (129 atoms): 179 to 435 s each on 16 vCPUs (AMD EPYC, Intel Xeon).", "melt and quench of the film with PET-MAD, 16 runs (154 atoms): 1,978 to 3,199 s each on 4 vCPUs (AMD EPYC).", "relaxation of the sheet on the film with PET-MAD and D3, 16 runs (190 atoms): 588 to 1,323 s each on 4 vCPUs (AMD EPYC).", "r²SCAN+rVV10 relaxation of the stack in our DFT code, 16 runs (190 atoms): 67 to 285 s each on 16 vCPUs (AMD EPYC)."]}